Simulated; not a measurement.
{"material": "amorphous SiO₂/largely crystalline HfO₂ with an oxide layer of Pa, at 3.6×10¹⁴ cations/cm²", "family": "thinner and thicker dipole layers between amorphous silica and largely crystalline hafnia", "design": {"dopant": "Pa", "codopant": null, "share": 50, "cations": 4}, "added_cations_1e14_per_cm2": {"Pa": 3.63}, "method": "Learned potentials made this structure. NEP89 quenched the two films, and PET-MAD relaxed them, and then, with every mass set to 25 u, melted the middle of the stack at 5000 K, held it at 3200 K for 4.5 ps, cooled it to 1400 K in 9 ps and then to 100 K, and relaxed it. r²SCAN at 500 eV (PAW, Γ point, dipole correction) then relaxed it for up to 12 steps, towards 0.12 eV/Å. Atoms tagged 0 stayed where the potentials put them, and those tagged 2 moved as one body. The undoped stacks' and crystalline oxides' values were calculated beforehand in the DFT code, with the same PAW files. A threshold shift is the vacuum step of a blank, which is the same stack with a layer of HfO₂, less this stack's. The blank's layer has as many cations as this one. What HSE06 adds to the blank is taken from a blank with eight. No cell was tested for whether bonds still join the silica to the hafnia.", "check_against_measurements": "At this dose the method failed its check. With La, Al and Y, mean shifts from the blank were 0.165 V off, where predicting no shift gives 0.166, though the three came out in the measured order. From the stack with no layer, which wasn't the check's zero, they were 0.05 V off. The measured values were interpolated or scaled from other doses, and the other elements and quantities are unchecked at this one. No measured shift was compared for Pa.", "limits": "There is no silicon channel, gate metal or fixed charge, and the layer was put at the interface by hand. The potentials have no explicit long-range electrostatics. PET-MAD's energies favour large dipoles more than r²SCAN's do, so it probably exaggerates differences between layers. The slab's free faces can set its gap. The melt's height is fixed by an assumed volume for each oxide, which the added thickness mostly repeats.", "note": "This is one small glass. Its step scatters from glass to glass by 0.6 to 1.2 V, depending on the layer, so only the mean of many is a prediction. A state's shares are as the DFT code divides it among the atoms, and another division would give other shares.", "zero_of_the_shifts": "The blank only adds HfO₂ to HfO₂, which should shift nothing, yet its vacuum step lies 0.21 ± 0.05 V from that of the stack with no layer, for an unknown cause. So the zero of these shifts is unsure by about that much, and those from the blank were mostly more negative than the measured ones.", "threshold_shift_of_all_cells_V": {"mean": -0.233, "standard_error": 0.067, "cells": 126, "mean_from_the_stack_with_no_layer": -0.027}, "r2SCAN": {"vacuum_step_hafnia_less_silica_eV": 0.549, "slab_gap_eV": 2.8, "highest_filled_state_shares": {"O": 0.95, "Si": 0.0, "Hf": 0.05, "Pa": 0.0}, "lowest_empty_state_shares": {"O": 0.58, "Si": 0.4, "Hf": 0.0, "Pa": 0.02}, "threshold_shift_V": -1.465, "largest_force_left_eV_per_angstrom": 0.112, "dopants": {"Pa": {"effective_coordination_number": 5.69, "oxygen_bond_angstrom": 2.189, "share_of_its_oxygens_on_Si": 0.24, "share_of_its_oxygens_on_Hf": 0.84}}, "Si_O_Si_bridges": 40, "oxygens_on_one_Si": 15, "O_O_bonds": 0}, "structure_from_the_learned_potentials": {"cell_angstrom": [10.5, 10.5, 28.0], "elements": "O Si O O O O O O Si Si O O O Si O O O Si O O Si O O O Si Si O Si Si Si Si O O O O O O Si Si O Si O Si O O O O O Si Si O O O Si O O O Si O O Si O Si O O Si Si O O O O O Hf O O O Hf O O O O O O O O O Hf O Hf O O O O O O O Hf O O O O O Hf O Hf O O O Hf O Hf Hf Hf O O O Hf O Hf Hf O O O Hf Hf O Hf O Hf O O Hf O O O Hf O Hf Hf Hf O Hf O O O O O Pa Pa O O Pa O O O O O Pa", "tags": "11000011000111110101000110110001100010001001010111000100100101010110100021211122221122221212212211122111121222221212111121122122212211111212211111111111111111", "positions_angstrom": [[8.784, 3.034, 11.882], [0.346, 1.638, 8.98], [7.84, 9.416, 5.778], [8.157, 5.403, 7.567], [1.144, 0.239, 6.025], [3.814, 4.537, 5.765], [5.038, 9.541, 10.608], [6.759, 0.912, 9.802], [5.002, 1.686, 6.3], [2.759, 5.348, 6.728], [5.724, 2.92, 5.554], [0.984, 4.76, 15.925], [3.284, 5.801, 14.825], [2.124, 2.068, 13.095], [5.053, 4.475, 12.429], [5.174, 7.296, 12.0], [7.448, 3.324, 9.076], [9.998, 3.793, 11.138], [1.737, 1.59, 8.147], [0.619, 1.646, 12.787], [8.158, 5.497, 5.94], [0.932, 2.723, 5.827], [3.029, 6.828, 6.146], [9.408, 4.788, 9.96], [8.745, 9.035, 11.416], [9.995, 9.21, 8.83], [8.864, 7.871, 12.495], [9.92, 4.521, 15.571], [6.322, 9.556, 6.344], [4.019, 7.942, 6.762], [8.679, 4.283, 8.618], [5.16, 5.626, 10.128], [0.529, 4.449, 12.129], [1.177, 5.092, 6.627], [6.14, 9.698, 7.962], [0.122, 8.522, 5.782], [7.69, 1.396, 14.641], [4.744, 5.787, 8.624], [5.435, 4.437, 6.009], [9.903, 0.354, 8.88], [4.564, 5.867, 11.63], [5.652, 0.36, 5.684], [0.051, 3.935, 6.404], [5.577, 9.437, 13.397], [9.838, 3.474, 7.799], [5.087, 2.934, 10.221], [8.956, 8.503, 7.818], [3.339, 9.273, 15.084], [2.442, 9.624, 13.782], [6.182, 2.296, 9.222], [4.578, 7.365, 8.198], [5.369, 8.294, 5.93], [9.338, 4.465, 5.451], [4.75, 8.858, 12.095], [8.583, 6.984, 5.54], [2.973, 9.179, 6.671], [0.27, 2.599, 10.192], [1.333, 9.26, 6.628], [5.412, 1.902, 7.845], [2.983, 5.861, 11.858], [9.041, 8.372, 6.196], [9.653, 7.566, 16.882], [1.845, 1.586, 6.527], [7.512, 8.977, 10.306], [5.596, 4.886, 7.571], [4.694, 2.948, 11.798], [6.325, 9.854, 9.634], [3.397, 1.702, 6.117], [9.996, 8.787, 10.357], [3.217, 5.222, 8.31], [0.969, 8.95, 8.185], [6.674, 5.241, 5.31], [6.574, 7.716, 22.264], [5.396, 3.05, 14.798], [0.03, 5.978, 22.637], [1.356, 5.937, 18.462], [5.154, 4.992, 15.054], [8.985, 5.769, 15.163], [2.472, 9.474, 22.684], [5.277, 9.465, 22.633], [2.791, 4.218, 20.86], [0.072, 4.229, 20.674], [6.912, 7.816, 17.176], [9.558, 2.46, 19.051], [2.473, 5.968, 22.678], [8.047, 0.719, 20.873], [6.573, 0.717, 22.26], [7.719, 9.47, 22.69], [8.275, 2.201, 16.433], [0.078, 0.721, 20.677], [5.687, 10.153, 16.095], [0.023, 2.481, 22.628], [2.797, 0.719, 20.869], [1.419, 0.859, 16.821], [5.328, 7.711, 20.675], [8.05, 7.724, 20.879], [1.919, 5.238, 13.409], [4.027, 6.004, 18.85], [3.155, 8.978, 12.45], [5.32, 4.215, 20.667], [2.467, 2.473, 22.679], [4.26, 9.221, 18.832], [6.068, 8.282, 15.3], [1.483, 9.644, 18.738], [2.368, 2.707, 16.39], [0.08, 7.735, 20.684], [4.153, 2.596, 19.037], [8.044, 4.225, 20.867], [3.911, 5.968, 21.15], [7.714, 2.47, 22.679], [9.162, 5.974, 21.163], [1.323, 4.222, 22.257], [2.785, 6.148, 16.987], [5.326, 0.712, 20.672], [4.471, 7.361, 16.701], [5.276, 5.961, 22.629], [9.163, 1.627, 13.184], [0.87, 9.446, 14.018], [5.419, 7.492, 18.549], [8.09, 6.19, 17.332], [5.272, 2.469, 22.626], [0.764, 6.713, 13.868], [8.796, 10.49, 12.142], [1.329, 7.724, 22.267], [1.324, 0.722, 22.262], [6.745, 2.401, 17.619], [3.913, 9.469, 21.156], [7.719, 5.966, 22.688], [9.157, 2.474, 21.154], [6.526, 4.94, 16.534], [0.029, 9.482, 22.648], [3.907, 2.469, 21.149], [9.201, 4.164, 17.065], [9.608, 3.095, 14.849], [3.842, 1.41, 16.348], [0.318, 7.839, 18.499], [6.694, 5.854, 18.845], [6.569, 4.218, 22.255], [10.489, 0.63, 18.507], [9.166, 9.474, 21.168], [2.798, 7.721, 20.872], [0.122, 4.266, 18.654], [9.254, 0.688, 16.945], [6.117, 6.55, 14.396], [5.448, 1.75, 12.522], [1.814, 7.937, 16.946], [7.968, 8.828, 14.919], [3.02, 9.873, 17.185], [9.73, 7.927, 14.521], [9.497, 9.435, 19.049], [3.064, 2.735, 11.925], [5.48, 3.917, 18.373], [1.544, 3.058, 18.132], [3.796, 4.258, 16.742], [2.185, 3.186, 14.289], [2.893, 0.742, 13.636], [9.357, 6.05, 18.992], [5.386, 0.999, 14.58]]}, "structure_after_r2SCAN": {"cell_angstrom": [10.5, 10.5, 28.0], "elements": "O Si O O O O O O Si Si O O O Si O O O Si O O Si O O O Si Si O Si Si Si Si O O O O O O Si Si O Si O Si O O O O O Si Si O O O Si O O O Si O O Si O Si O O Si Si O O O O O Hf O O O Hf O O O O O O O O O Hf O Hf O O O O O O O Hf O O O O O Hf O Hf O O O Hf O Hf Hf Hf O O O Hf O Hf Hf O O O Hf Hf O Hf O Hf O O Hf O O O Hf O Hf Hf Hf O Hf O O O O O Pa Pa O O Pa O O O O O Pa", "tags": "11000011000111110101000110110001100010001001010111000100100101010110100021211122221122221212212211122111121222221212111121122122212211111212211111111111111111", "positions_angstrom": [[8.754, 2.941, 11.838], [0.358, 1.631, 9.001], [7.84, 9.416, 5.778], [8.157, 5.403, 7.567], [1.144, 0.239, 6.025], [3.814, 4.537, 5.765], [5.018, 9.504, 10.54], [6.769, 0.89, 9.789], [5.002, 1.686, 6.3], [2.759, 5.348, 6.728], [5.724, 2.92, 5.554], [1.046, 4.671, 15.52], [3.41, 5.744, 14.669], [2.145, 2.016, 12.888], [5.005, 4.406, 12.383], [5.094, 7.246, 11.946], [7.448, 3.324, 9.076], [9.953, 3.776, 11.152], [1.737, 1.59, 8.147], [0.625, 1.636, 12.615], [8.158, 5.497, 5.94], [0.932, 2.723, 5.827], [3.029, 6.828, 6.146], [9.381, 4.785, 9.973], [8.72, 8.938, 11.353], [9.995, 9.21, 8.83], [8.843, 7.759, 12.406], [9.959, 4.412, 15.324], [6.322, 9.556, 6.344], [4.019, 7.942, 6.762], [8.679, 4.283, 8.618], [5.203, 5.596, 10.105], [0.448, 4.444, 12.175], [1.177, 5.092, 6.627], [6.14, 9.698, 7.962], [0.122, 8.522, 5.782], [7.75, 1.222, 14.589], [4.744, 5.787, 8.624], [5.435, 4.437, 6.009], [9.903, 0.354, 8.88], [4.521, 5.806, 11.574], [5.652, 0.36, 5.684], [0.051, 3.935, 6.404], [5.532, 9.369, 13.292], [9.838, 3.474, 7.799], [5.097, 2.957, 10.142], [8.956, 8.503, 7.818], [3.148, 9.203, 14.896], [2.338, 9.615, 13.567], [6.205, 2.28, 9.208], [4.578, 7.365, 8.198], [5.369, 8.294, 5.93], [9.338, 4.465, 5.451], [4.685, 8.806, 12.008], [8.583, 6.984, 5.54], [2.973, 9.179, 6.671], [0.272, 2.634, 10.17], [1.333, 9.26, 6.628], [5.412, 1.902, 7.845], [2.941, 5.742, 11.724], [9.041, 8.372, 6.196], [9.754, 7.415, 16.667], [1.845, 1.586, 6.527], [7.498, 8.91, 10.237], [5.596, 4.886, 7.571], [4.652, 2.89, 11.689], [6.324, 9.833, 9.621], [3.397, 1.702, 6.117], [10.004, 8.736, 10.332], [3.217, 5.222, 8.31], [0.969, 8.95, 8.185], [6.674, 5.241, 5.31], [6.741, 7.564, 22.052], [5.711, 2.97, 14.612], [0.197, 5.826, 22.426], [1.482, 5.802, 18.208], [5.279, 4.868, 14.83], [9.048, 5.666, 14.905], [2.639, 9.322, 22.473], [5.444, 9.313, 22.422], [2.957, 4.066, 20.649], [0.238, 4.077, 20.462], [7.034, 7.695, 16.983], [9.712, 2.31, 18.783], [2.64, 5.816, 22.467], [8.213, 0.568, 20.661], [6.739, 0.565, 22.049], [7.885, 9.318, 22.479], [8.453, 2.053, 16.354], [0.244, 0.569, 20.466], [5.552, 9.95, 15.958], [0.189, 2.329, 22.416], [2.963, 0.567, 20.658], [1.652, 0.774, 16.709], [5.494, 7.559, 20.464], [8.216, 7.572, 20.668], [1.926, 5.224, 13.373], [4.197, 5.863, 18.61], [3.078, 8.923, 12.274], [5.487, 4.064, 20.456], [2.633, 2.321, 22.468], [4.398, 9.092, 18.68], [6.185, 8.191, 15.144], [1.648, 9.471, 18.504], [2.492, 2.602, 16.156], [0.246, 7.583, 20.473], [4.291, 2.464, 18.798], [8.21, 4.073, 20.656], [4.077, 5.816, 20.939], [7.88, 2.318, 22.467], [9.328, 5.822, 20.952], [1.49, 4.07, 22.046], [2.943, 6.071, 16.808], [5.493, 0.56, 20.461], [4.532, 7.42, 16.556], [5.442, 5.809, 22.418], [9.19, 1.503, 13.103], [0.745, 9.514, 13.728], [5.57, 7.382, 18.379], [8.194, 6.059, 17.158], [5.438, 2.317, 22.415], [0.926, 6.821, 13.766], [8.755, 10.4, 12.042], [1.495, 7.572, 22.056], [1.49, 0.57, 22.05], [6.872, 2.271, 17.448], [4.079, 9.317, 20.944], [7.885, 5.815, 22.477], [9.323, 2.322, 20.942], [6.594, 4.853, 16.372], [0.195, 9.33, 22.437], [4.074, 2.318, 20.938], [9.323, 4.082, 16.85], [9.644, 2.946, 14.69], [3.992, 1.355, 16.02], [0.45, 7.704, 18.284], [6.846, 5.747, 18.677], [6.735, 4.066, 22.044], [10.681, 0.461, 18.304], [9.332, 9.322, 20.956], [2.964, 7.569, 20.661], [0.231, 4.157, 18.462], [9.475, 0.52, 16.722], [6.201, 6.464, 14.231], [5.375, 1.672, 12.401], [1.929, 7.807, 16.752], [8.042, 8.788, 14.766], [3.228, 9.675, 16.978], [9.795, 7.866, 14.385], [9.649, 9.285, 18.827], [3.024, 2.66, 11.667], [5.577, 3.805, 18.163], [1.692, 3.081, 17.852], [3.936, 4.148, 16.512], [2.344, 3.112, 14.077], [2.895, 0.684, 13.419], [9.5, 5.92, 18.786], [5.473, 0.949, 14.469]]}, "run_times": ["melt and quench of 2 cells with the learned potential PET-MAD, 64 runs (158 atoms): 2,570 to 5,644 s each on 4 vCPUs (AMD EPYC, Intel Xeon).", "r²SCAN relaxation, 128 runs (158 atoms): 248 to 4,506 s each on 16 vCPUs (AMD EPYC, Intel Xeon).", "HSE06 single point, 4 runs (158 atoms): 393 to 903 s each on 16 vCPUs (AMD EPYC, Intel Xeon)."]}